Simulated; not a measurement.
{"formula": "LiAlTe2", "space_group": "I-42d", "property": "band gap", "method": {"name": "HSE06, without phonons or spin–orbit coupling, but for the values that name the coupling", "program": "dft", "known_error": "In our tests on 150 semiconductors to which it gave 1 to 4 eV, HSE06 missed the measured gap by 0.3 eV on average, and was up to about 1 eV too narrow in ionic ones."}, "notes": ["The change that spin–orbit coupling makes to the gap is from HSE06 made self-consistent with it.", "In our tests on 16 gaps under 4 eV, HSE06 with the coupling was 0.2 eV narrower than measured on average, and it can be 1 eV narrower in an ionic crystal."], "structure": {"cell": {"a": 6.35, "c": 11.766}, "sites": [["Li", "4a", 0, 0, 0], ["Al", "4b", 0, 0, 0.5], ["Te", "8d", 0.2669, 0.25, 0.125]], "relaxed_in": "r²SCAN+rVV10", "starting_structure": "a measured one from the Crystallography Open Database"}, "values": {"band_gap_eV": 3.08, "gap_type": "direct", "valence_top_at": "Γ", "conduction_bottom_at": "Γ", "least_direct_gap_eV": 3.08, "band_gap_with_spin_orbit_eV": 2.84, "least_direct_gap_with_spin_orbit_eV": 2.84}, "ground_state": {"method": "r²SCAN+rVV10", "program": "dft", "energy_above_hull_meV_per_atom": 0, "band_gap_eV": 2.67, "band_gap_with_spin_orbit_eV": 2.45, "magnetic_order": "none"}, "run_times": {"this_property": ["HSE06 single point with band energies (8 atoms, 75 k-points, bands at 5 k-points): 32 s on 16 vCPUs (AMD EPYC).", "HSE06 single point (8 atoms, 16 k-points): 7 s on 16 vCPUs (Intel Xeon).", "HSE06+SOC single point (8 atoms, 16 k-points): 17 s on 16 vCPUs (AMD EPYC).", "Together these used 15 vCPU-minutes."]}}